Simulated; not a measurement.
{"subject": "Diffusion of one Mo adatom on monolayer WS₂ under 1.5% of biaxial tension", "series": ["Adatoms on monolayer WS₂ under 1.5% of biaxial tension, in which the adatom changes", "Mo adatoms on monolayer WS₂, under strain, in which the biaxial strain changes"], "substrate": "The cell has W₁₆S₃₂ and one adatom, in 12.87 × 12.87 Å at 60°, and is 18.6 Å high. The sheet is free-standing, with no atom held, and its unstrained r²SCAN+rVV10 lattice constant is 3.170 Å. The clean slab was relaxed in each semilocal method, also from one random shake, which found nothing lower by over 0.02 eV.", "method": {"r²SCAN+rVV10": "Plane-wave PAW in the DFT code, with a cutoff of 450 eV (the middle of a smooth one), 2 × 2 k-points centred on Γ, Gaussian smearing of 0.01 eV extrapolated to zero, and a dipole correction. Spin is collinear, with a free moment. Each site and saddle is converged to 0.03 eV/Å on DFT's own forces, and each saddle's DFT curvature along its path is negative or nearly zero, unless a doubt says otherwise. Forces had an SCF tolerance of 1e-6 eV an atom, which is looser than the default. Each energy had the default, and the program's search for lower electronic states.", "rev-vdW-DF2": "Converged in the same way at its own lattice constant (+0.1%), with a cutoff of 420 eV. r²SCAN+rVV10's points didn't give its barriers, so it had a search of its own, from those paths.", "PBEsol": "Converged in the same way at its own lattice constant (-0.8%), with a cutoff of 420 eV. r²SCAN+rVV10's points didn't give its barriers, so it had a search of its own, from those paths.", "HSE06+D3(BJ)": "Single points on r²SCAN+rVV10's structures, at 420 eV, with the search for lower electronic states. D3 has its published weights, under which its coefficients can jump along a path, so the barriers are HSE06's without it. Only each route's highest saddle was repeated.", "search": "The learned potential PET-MAD-S v1.6.0 and then PET-OMat-S v1.0.0, corrected to this case's 22 r²SCAN+rVV10 points, proposed the structures. From 6 unlike places it found 2 sites and traced 2 paths between sites. Exchange with the surface's atoms isn't covered. Every energy here is DFT's, but which sites a saddle joins, and the stability of each point in other directions, rest on that corrected potential.", "left_out": "The energies have no zero-point or thermal part, and no spin–orbit coupling. The cell is neutral, and the surface has no defects but those named."}, "known_errors": ["Against 87 measured barriers on flat faces, mostly of metals, r²SCAN+rVV10's median error is 26% (0.08 eV), more often too high than too low, which misses our mark of 20%. Between cases that share an adatom or a substrate and differ by over 0.1 eV, it has the right order in 169 of 186 pairs, with a mean error of 47% of the mean difference. The measurements have errors too, and those of different laboratories sometimes differ severalfold. Only 9 of them aren't on metals (Ge(001), Si(001), TiO2(110), graphene), and there the median error is 31% (0.09 eV), or 26% in PBEsol.", "Against 26 measured adsorption energies of metal atoms, nearly all on metals, r²SCAN+rVV10's median error is 26% (0.53 eV; always guessing the measured median gives 15%), and it binds too strongly in 21. That misses our mark of 10%.", "A harder search from other starts, begun on another potential, was made for 10 random cases of this sort. It changed 1 of 8 barriers by over 0.03 eV (+0.03 eV), and 1 more had a value in only one of the searches. Rearranged structures are only met by chance, and it met one over 0.1 eV below the usual search's lowest in none of those cases. In one its lowest site was 0.4 eV (15%) higher.", "In 5 random cases on sheets, a wider cell changed barriers by a mean of 0.01 eV (2% of their mean size) and at most 0.02 eV, and adsorption energies by a mean of 0.03 eV (1% of their mean size) and at most 0.08 eV. In 1 case the larger cell gave no barrier."], "meanings": "An adsorption energy is from the clean slab and the free atom, and is negative where the atom binds. A barrier for hopping is the highest saddle on the lowest route that was found from the adatom's lowest site to a copy of it, less that site's energy. A structure counts as rearranged, and not as a site, if an atom of the slab has left its place, or if the adatom lies over 2 Å below where it would touch the slab from above (by covalent radii).", "doubts": ["Some of these results are doubtful; see the notes after them."], "energies_eV": {"barrier for hopping, in the easiest direction": {"r²SCAN+rVV10": 0.097, "rev-vdW-DF2": 0.444, "HSE06": 0.037}, "adsorption energy": {"r²SCAN+rVV10": -0.838, "rev-vdW-DF2": -1.307, "PBEsol": -1.674, "HSE06+D3(BJ)": -1.065}}, "not_found": ["PBEsol has no barrier for hopping in the easiest direction, as the paths that were tried lead down into a rearranged structure."], "agreement_between_methods": ["The barrier for hopping spans 0.407 eV among these 3 methods, or 211% of their mean size.", "The adsorption energy spans 0.836 eV among these 4 methods, or 68% of their mean size.", "They agree on the sign of each energy that more than one of them gives."], "rates_per_second": {"about": "At 25, 100, 250 and 400 °C, for crossing one copy of that saddle from the site that its barrier counts from, by transition-state theory with no tunnelling or recrossing. Every method takes r²SCAN+rVV10's prefactors, which treat the adatom alone, on a held slab, as a quantum harmonic oscillator. The prefactors haven't been checked against measurements, and an error of 0.1 eV in a barrier changes a rate 49-fold at 25 °C and 5.6-fold at 400 °C.", "hopping, in the easiest direction": {"prefactor": "1.9e12, 1.9e12, 1.9e12, 1.9e12 (from vibrations of 1.8, 1.8 and 2.2 THz at the site, and 1.6 and 2.3 THz across the saddle)", "note": "The barrier is under 3 kT from 25 °C in HSE06, and from 250 °C in r²SCAN+rVV10. The motion is then no longer by separate hops, and the rate is only a scale.", "r²SCAN+rVV10": "4.4e10, 9.4e10, 2.2e11, 3.6e11", "rev-vdW-DF2": "6.0e4, 1.9e6, 1.0e8, 9.1e8", "HSE06": "4.6e11, 6.1e11, 8.5e11, 1.0e12", "fastest_over_slowest": "7.6e6, 3.1e5, 8.3e3, 1.1e3"}}, "routes_in_r²SCAN+rVV10": {"barrier for hopping, in the easiest direction": "Routes of this height span the whole plane. On the corrected potential one of them has 2 moves, of 1.9 and 1.9 Å, and advances by (-1.6, -2.8) Å."}, "sites_and_saddles_in_r²SCAN+rVV10": {"lowest site": {"place": "the site above W", "nearest_neighbours_A": "3 S at 2.64, 1 W at 3.42", "height_over_the_clean_slab's_outermost_atom_A": 1.88, "most_displaced_atom_of_the_slab": "S, by 0.04 Å", "adatom's_Bader_charge_e": 0.5, "adatom's_Hirshfeld_moment_muB": 4.77, "cell's_moment_muB": 6.0, "highest_filled_and_lowest_empty_level_at_the_sampled_k_points_from_the_vacuum_eV": {"r²SCAN+rVV10": [-4.33, -3.95], "HSE06+D3(BJ)": [-4.16, -3.69]}, "atoms_around_the_adatom_A": "Mo 0.00 0.00 0.00; S 0.00 -1.88 -1.85; S -1.63 0.94 -1.85; S 1.63 0.94 -1.85; W 0.00 0.00 -3.42; S -3.22 -1.86 -1.88; S 3.23 -1.86 -1.88; S 0.00 3.73 -1.88"}, "saddle of the hop": {"energy_over_the_lowest_site_eV": 0.097, "place": "0.8 Å from a hexagon's centre", "nearest_neighbours_A": "2 S at 2.68, 1 S at 3.40, 1 S at 3.63, 1 W at 3.85", "height_over_the_clean_slab's_outermost_atom_A": 2.15, "most_displaced_atom_of_the_slab": "S, by 0.02 Å", "adatom's_Bader_charge_e": 0.41, "adatom's_Hirshfeld_moment_muB": 5.07, "cell's_moment_muB": 6.0, "highest_filled_and_lowest_empty_level_at_the_sampled_k_points_from_the_vacuum_eV": {"r²SCAN+rVV10": [-4.37, -3.86], "HSE06+D3(BJ)": [-4.21, -3.61]}, "adatom's_rough_share_of_the_motion_along_the_path": 0.98, "atoms_around_the_adatom_A": "Mo 0.00 0.00 0.00; S -1.61 -0.14 -2.13; S 1.61 -0.14 -2.13; S 0.00 2.64 -2.14; S 0.00 -2.93 -2.14; W 0.00 -1.07 -3.69"}, "other site 1": {"energy_over_the_lowest_site_eV": 0.066, "place": "a hexagon's centre", "nearest_neighbours_A": "2 S at 2.75, 1 S at 2.77", "height_over_the_clean_slab's_outermost_atom_A": 2.06, "most_displaced_atom_of_the_slab": "S, by 0.02 Å", "adatom's_Bader_charge_e": 0.44, "adatom's_Hirshfeld_moment_muB": 4.99, "cell's_moment_muB": 6.0, "highest_filled_and_lowest_empty_level_at_the_sampled_k_points_from_the_vacuum_eV": {"r²SCAN+rVV10": [-4.37, -3.84]}, "atoms_around_the_adatom_A": "Mo 0.00 0.00 0.00; S -1.59 -0.93 -2.04; S 0.02 1.85 -2.04; S 1.62 -0.93 -2.04; W -1.59 0.92 -3.60; W 0.02 -1.86 -3.60; W 1.63 0.92 -3.60"}}, "in_the_other_searches": {"rev-vdW-DF2": {"lowest site": {"place": "the site above W", "nearest_neighbours_A": "2 S at 2.32, 1 S at 2.34, 1 W at 2.86", "size_of_the_adatom's_moment_muB": 2.56}, "saddle of the easiest hop": {"place": "0.7 Å from a hexagon's centre", "nearest_neighbours_A": "2 S at 2.61, 1 S at 3.27, 1 S at 3.65, 1 W at 3.79", "size_of_the_adatom's_moment_muB": 4.86}}, "PBEsol": {"lowest site": {"nearest_neighbours_A": "2 S at 2.29, 1 W at 2.32", "size_of_the_adatom's_moment_muB": 0.0}}}, "clean_surface": {"band_edges_on_a_Γ_centred_3x3_mesh_from_the_vacuum_eV": {"r²SCAN+rVV10": [-5.85, -4.26], "HSE06+D3(BJ)": [-6.06, -4.08]}, "the_same_at_the_k_points_of_the_adatom's_runs,_which_can_miss_the_edges": {"r²SCAN+rVV10": [-5.85, -3.97], "HSE06+D3(BJ)": [-6.06, -3.77]}}, "free_atom": {"moment_muB": {"r²SCAN+rVV10": 6.0, "rev-vdW-DF2": 6.0, "PBEsol": 6.0, "HSE06+D3(BJ)": 6.0}}, "notes_on_the_results": {"doubts": ["The search met a structure in which the atom has gone beneath the surface, or displaced or reacted with its atoms, and which is 1.43 eV lower in PBEsol. So any barriers are those of a metastable adatom, and the barrier to that structure, which wasn't calculated, may be lower.", "In rev-vdW-DF2 the spin differs between a site and its saddle. The barrier assumes that it changes freely, and a crossing of the two states elsewhere on the path could lie higher.", "The methods give the adatom unlike spins at its lowest site, with 4.8 μB in r²SCAN+rVV10, 2.6 μB in rev-vdW-DF2, 0.0 μB in PBEsol and 4.8 μB in HSE06+D3(BJ)."]}, "run_times": ["r²SCAN+rVV10 scan of a sheet's lattice constant in the DFT code (3 atoms): 13 s on 8 vCPUs (AMD EPYC).", "r²SCAN+rVV10 relaxation of a clean slab (48 atoms): 109 s on 16 vCPUs (AMD EPYC).", "search for sites and paths on the learned potential PET-MAD-S v1.6.0 (49 atoms): 55 s on 8 vCPUs (Intel Xeon).", "r²SCAN+rVV10 single points that steer the search in the DFT code, 6 runs (49 atoms): 12 to 29 s each on one H100.", "search for sites and paths on the learned potential PET-OMat-S v1.0.0, corrected to the DFT points so far, 9 runs (49 atoms): 64 to 751 s each on 8 vCPUs (AMD EPYC, Intel Xeon).", "r²SCAN+rVV10 points that settle a minimum, and its search for lower states, in the DFT code, 3 runs (49 atoms): 34 to 55 s each on one H100.", "r²SCAN+rVV10 points that settle a saddle, and its search for lower states, in the DFT code (49 atoms): 66 s on one H100.", "r²SCAN+rVV10 single point of a clean slab, with the search for lower states, in the DFT code (48 atoms): 109 s on 16 vCPUs (AMD EPYC).", "r²SCAN+rVV10 states of a free atom in the DFT code (1 atoms): 25 s on 8 vCPUs (AMD EPYC).", "r²SCAN+rVV10 single point of a clean slab, for its band edges, in the DFT code (48 atoms): 9 s on one H200.", "r²SCAN+rVV10 single points for the adatom's vibrations in the DFT code, 2 runs (49 atoms): 19 s each on one H100.", "rev-vdW-DF2 scan of a sheet's lattice constant in the DFT code (3 atoms): 23 s on 8 vCPUs (AMD EPYC).", "rev-vdW-DF2 relaxation of a clean slab, 2 runs (48 atoms): 16 to 61 s each on 16 vCPUs (AMD EPYC).", "rev-vdW-DF2 single point of a clean slab, with the search for lower states, in the DFT code (48 atoms): 30 s on 16 vCPUs (AMD EPYC).", "rev-vdW-DF2 states of a free atom in the DFT code (1 atoms): 18 s on 8 vCPUs (AMD EPYC).", "rev-vdW-DF2 points that settle a minimum, and its search for lower states, in the DFT code, 2 runs (49 atoms): 30 to 62 s each on one H100.", "rev-vdW-DF2 points that settle a saddle, and its search for lower states, in the DFT code (49 atoms): 34 s on one H100.", "rev-vdW-DF2 single points that steer the search in the DFT code, 2 runs (49 atoms): 10 to 19 s each on one H100.", "PBEsol scan of a sheet's lattice constant in the DFT code (3 atoms): 12 s on 8 vCPUs (AMD EPYC).", "PBEsol relaxation of a clean slab, 2 runs (48 atoms): 7 to 35 s each on 16 vCPUs (AMD EPYC).", "PBEsol single point of a clean slab, with the search for lower states, in the DFT code (48 atoms): 26 s on 16 vCPUs (AMD EPYC).", "PBEsol states of a free atom in the DFT code (1 atoms): 10 s on 8 vCPUs (AMD EPYC).", "PBEsol points that settle a minimum, and its search for lower states, in the DFT code, 5 runs (49 atoms): 28 to 71 s each on one H100.", "PBEsol points that settle a saddle, and its search for lower states, in the DFT code, 3 runs (49 atoms): 34 to 129 s each on one H100.", "PBEsol single points that steer the search in the DFT code, 5 runs (49 atoms): 14 to 20 s each on one H100.", "HSE06+D3(BJ) single point of a clean slab, with the search for lower states, in the DFT code (48 atoms): 28 s on one H200.", "HSE06+D3(BJ) states of a free atom in the DFT code (1 atoms): 21 s on 8 vCPUs (AMD EPYC).", "HSE06+D3(BJ) single point of a clean slab, for its band edges, in the DFT code (48 atoms): 9 s on one H200.", "HSE06+D3(BJ) single points, with the search for lower states, in the DFT code (49 atoms): 44 s on one H100."]}